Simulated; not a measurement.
{"formula": "CsCa2Br5", "space_group": "Immm", "property": "refractive index and optical absorption", "method": {"name": "r²SCAN+rVV10 by independent particles, moved to HSE06's gap, without excitons, local fields, phonons or spin–orbit coupling", "program": "dft", "known_error": "In our tests on 54 crystals with direct gaps over 1.2 eV, it missed the refractive index measured below the gap by 3% on average, while Abbe numbers were about a quarter too high, and absorption near the edge was often only half the measured."}, "notes": ["The onsets rest on HSE06's gap, which is too narrow in such halides, and leave out excitons, which lower a real edge and so take back part of that error. In our tests on five, that gap lay from 1.5 eV under the measured edge of absorption to 0.3 above it.", "Coordinates of k are in the reciprocal axes of the conventional cell.", "The remaining notes are on the crystal's structure and ground state.", "The gap of a halide in r²SCAN+rVV10 is typically 25 to 35% too narrow, by our tests."], "caution": "Some of these results are doubtful; see the notes after them.", "values": {"refractive_index_at_long_wavelengths": 1.8, "electronic_permittivity": 3.23, "refractive_index_at_589_nm": 1.83, "refractive_index_at_589_nm_by_polarisation": {"along a": 1.82, "along b": 1.84, "along c": 1.84}, "birefringence_at_long_wavelengths": 0.021, "birefringence_at_589_nm": 0.024, "abbe_number": 36, "onset_of_direct_absorption_at_1_per_μm_eV": 5.72, "onset_above_band_gap_eV": 0.52, "onset_of_direct_absorption_at_10_per_μm_eV": 5.97, "direct_absorption_at_589_nm_per_μm": 0, "efficiency_of_an_ideal_solar_cell_0.5_μm_thick_by_direct_absorption_percent": 0.0}, "structure": {"cell": {"a": 4.432, "b": 7.441, "c": 15.565}, "sites": [["Cs", "2a", 0, 0, 0], ["Ca", "4j", 0.5, 0, 0.3154], ["Br", "2d", 0.5, 0, 0.5], ["Br", "8l", 0, 0.2594, 0.3427]], "relaxed_in": "r²SCAN+rVV10", "starting_structure": "a calculated one from the Alexandria database"}, "ground_state": {"method": "r²SCAN+rVV10", "program": "dft", "energy_above_hull_meV_per_atom": 24, "magnetic_order": "none"}, "notes_on_the_results": {"notes": ["Every transition is moved up by 0.81 eV, which makes the least direct gap 5.32 eV, as in HSE06. The band gap in HSE06 is 5.21 eV, and without phonons nothing is absorbed between the two.", "The transition across r²SCAN+rVV10's least direct gap, at the zone-boundary point k = (0, 0, 1), is weak: its Kane energy 2|p|²/m is 0.07 eV, as a mean over polarisations (0.21 along a, 0.00 along b and 0.00 along c). The first transition at that point whose mean Kane energy is 1 eV or more lies 1.23 eV higher.", "Direct absorption that is under 1 per μm, but can still matter in a thick piece, begins at the least direct gap of 5.32 eV.", "Some polarisation reaches 1 per μm at 5.55 eV, and at 5.85 eV all of them do, a spread of 0.30 eV. By axis, it is first reached at 5.55 eV along a, 5.85 eV along b and 5.71 eV along c.", "Up to 12 eV, the mean ε₂, smoothed by 0.1 eV, has a peak of 5.9 at 8.4 eV.", "Spin–orbit coupling, which is left out, narrows the band gap by 0.10 eV, and may move the onsets by as much."]}, "run_times": {"this_property": ["HSE06 single point with band energies (8 atoms, 36 k-points, bands at 3 k-points): 13 s on 16 vCPUs (Intel Xeon).", "r²SCAN+rVV10 single point with independent-particle optics (8 atoms, 60 k-points, 30-point k-mesh for the optics, 87 bands, k·p interpolation between the k-points): 47 s on 4 vCPUs (AMD EPYC).", "r²SCAN+rVV10 single point with independent-particle optics (8 atoms, 60 k-points, 1 k-point for the optics, 35 empty bands): 21 s on 4 vCPUs (AMD EPYC).", "Together these used 8.0 vCPU-minutes."]}}